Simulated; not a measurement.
{"formula": "BaGeO3", "space_group": "Pm-3m", "property": "electric field gradients and quadrupole couplings", "method": {"name": "r²SCAN", "program": "dft", "known_error": "In our tests on 74 crystals, 83 quadrupole couplings of various elements lay typically 10% from the measured ones, and within 25% four times in five, though small ones can be far off."}, "notes": ["The gradients are for atoms at rest. Vzz is the tensor's principal value of largest size. A coupling is the size of eQVzz/h, for the isotope's tabulated quadrupole moment Q (Stone, IAEA, INDC(NDS)-0833, 2021)."], "caution": "The crystal's structure or ground state is in some doubt; see the notes after the results.", "structure": {"cell": {"a": 3.917}, "sites": [["Ba", "1a", 0, 0, 0], ["Ge", "1b", 0.5, 0.5, 0.5], ["O", "3c", 0, 0.5, 0.5]], "relaxed_in": "r²SCAN", "starting_structure": "a guess, made by putting other elements into a known structure and scaling its cell"}, "values": {"sites": {"Ba": {"Vzz_1e21_V_per_m2": 0.0}, "Ge": {"Vzz_1e21_V_per_m2": 0.0}, "O": {"Vzz_1e21_V_per_m2": 15.2, "asymmetry": 0.0, "Vzz_axis": "along ⟨100⟩ (towards a neighbouring Ge)", "isotope": "17O", "quadrupole_coupling_size_MHz": 9.38, "highest_NQR_line_MHz": 2.81}}}, "ground_state": {"method": "r²SCAN", "program": "dft", "energy_above_hull_meV_per_atom": 196, "magnetic_order": "none"}, "notes_on_the_results": {"notes": ["Among the atoms of O, Vzz lies along 3 different directions.", "By Löwdin's projections, O's p orbital along the axis of Vzz holds 1.44 electrons, and the two across it 1.78 each on average. These counts move charge from anions to cations, so they compare only between sites with like neighbours, and to about 0.03 electron. In our tests such counts followed large changes of a gradient, but not always those of about 10%.", "The remaining notes are on the crystal's structure and ground state.", "The crystal's relaxation began in space group Pnma with 20 atoms in the primitive cell, and ended within 0.03 Å of the higher symmetry of space group Pm-3m.", "The crystal lies 196 meV per atom above another structure of this formula, one from OQMD in space group C2/c.", "Another structure of this formula, one from the Materials Project in space group P2_12_12_1, lies 181 meV per atom below the crystal.", "The ground state's bands, in r²SCAN, touch or overlap only slightly, and that functional can close a real gap."]}, "run_times": {"this_property": ["r²SCAN single point with electric field gradients, 2 runs (5 atoms): 8 s (3,456 k-points) and 10 s (6,912 k-points) on 4 vCPUs (AMD EPYC).", "r²SCAN single point (5 atoms, 1,458 k-points): 5 s on 4 vCPUs (AMD EPYC).", "Together these used 92 vCPU-seconds."]}}